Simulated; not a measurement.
{"formula": "Sc2Ni2Al", "space_group": "Immm", "property": "optical response and colour of a metal", "method": {"name": "r²SCAN", "program": "dft", "known_error": "In our tests on 21 metals, its reflectance near 633 nm missed the measured one by 4 percentage points in the median, but by 19 to 28 in copper, TiN and AuAl₂, and in an earlier test by 38 in VN."}, "notes": ["The spectrum is that of independent particles, without local fields or spin–orbit coupling. The free electrons' damping isn't calculated, but taken as 0.1 eV. The transitions between bands are smeared by 0.1 eV, and their lifetimes, which would smooth peaks and dips, are left out.", "A reflectance is a flat surface's at normal incidence, and the colour is that of its mirror reflection in daylight. They and ε are means over polarisations. The film is free-standing and has that mean ε, and the sunlight is AM1.5G. The sphere is far smaller than the wavelength, and a value for a range is a mean over photon energy. The dip is the lowest clear local minimum from 390 to 750 nm, and its place is only rough.", "The lowest plasmon is taken as the first energy at which ε₁ rises through zero with an ε₂ under 2, or under 5 if that zero is sharp. The strongest peak of energy loss can lie far higher. Over 8 eV ε₁ often grazes zero, so the plasmon can be many eV wide, and another zero could have counted. Its energy hasn't been tested against measurement."], "values": {"unscreened_plasma_energy_of_free_electrons_eV": 4.16, "least_unscreened_plasma_energy_over_polarisations_eV": 2.31, "polarisation_of_plasmon_and_onset": "along a", "lowest_plasmon_eV": 14.16, "interband_onset_eV": null, "reflectance_percent": {"450 nm": 49, "550 nm": 47, "633 nm": 51, "650 nm": 52}, "permittivity_at_633_nm": {"ε1": -0.66, "ε2": 17}, "dip_in_reflectance": {"wavelength_nm": 550, "reflectance_percent": 47}, "interband_ε2": {"0.5 eV": 69, "0.75 eV": 35, "1 eV": 23, "1.25 eV": 22, "1.5 eV": 21, "2 eV": 17, "3 eV": 14, "5 eV": 7.0}, "plasmonic_quality_−ε1/ε2_at_633_nm": 0.04, "colour_CIELAB": {"L*": 75, "a*": 2, "b*": -1, "C*": 2}, "sunlight_absorbed_by_an_opaque_piece_percent": 41, "daylight_through_a_10_nm_film_percent": 28, "width_of_hyperbolic_range_eV": 0.0, "absorption_of_a_small_sphere_in_water_um2_per_um3": {"400 to 700 nm": 17, "700 to 1350 nm": 6.4}, "mean_interband_ε2_from_800_to_2500_nm": 30}, "structure": {"cell": {"a": 4.1, "b": 5.144, "c": 7.582}, "sites": [["Sc", "4i", 0, 0, 0.2963], ["Ni", "4g", 0, 0.269, 0], ["Al", "2b", 0, 0.5, 0.5]], "relaxed_in": "r²SCAN", "starting_structure": "a calculated one from the Open Quantum Materials Database"}, "ground_state": {"method": "r²SCAN", "program": "dft", "energy_above_hull_meV_per_atom": 0, "magnetic_order": "none"}, "notes_on_the_results": {"notes": ["The free electrons' plasma energy is 4.16 eV (5.5 along a, 2.3 along b and 4.1 along c). The plasmon is given for light polarised along a, where the crystal conducts best. That polarisation's ε₁ first rises through zero at 2.07 eV, but with an ε₂ of 7.7 that is too damped to count as a plasmon. The lowest zero that is sharp, or has little loss, is the plasmon at 14.16 eV.", "For light polarised along a, the ε₂ of the transitions between bands is already over 1 at 0.3 eV, the lowest energy that is looked at, so no onset is given. A clear window, in which it stays under 1 just above the plasmon, is looked for only where the plasmon lies under 5 eV.", "At 633 nm, by axis, ε is −2.2 + 7.8i along a, −1.1 + 26i along b and 1.3 + 18i along c. Depending on the polarisation, it reflects 45% along a, 59% along b and 50% along c, a contrast of 14 points.", "The absorption of a small sphere of it in water has no strong, clear peak between 0.5 and 5 eV, but rises to 68 μm² per μm³ by 5 eV. The sphere's plasmon needs ε₁ near −3.5 and a small ε₂.", "From 0.3 eV, the lowest energy that is looked at, to 3.06 eV, ε₁ is negative for one polarisation and positive for another, and that is the widest of several such stretches. But to count as hyperbolic it has to be larger in size than ε₂ in both, and no such range is 0.05 eV wide. Within that stretch it comes nearest at 0.41 eV, where ε is −173 + 114i along a, 27 + 66i along b and −81 + 128i along c."]}, "run_times": {"this_property": ["r²SCAN single point with independent-particle optics (5 atoms, 756 k-points, 45 empty bands, k·p interpolation between the k-points): 5.1 min on 4 vCPUs (AMD EPYC)."]}}